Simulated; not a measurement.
{"formula": "Ba3MgAu3", "space_group": "C2/m", "property": "electric field gradients and quadrupole couplings", "method": {"name": "r²SCAN", "program": "dft", "known_error": "These runs use's own PAW data, which differ from the ground state's."}, "notes": ["The gradients are for atoms at rest. Vzz is the tensor's principal value of largest size. A coupling is the size of eQVzz/h, for the isotope's tabulated quadrupole moment Q (Stone, IAEA, INDC(NDS)-0833, 2021). A site's number counts its element's sites in the structure's order.", "Spin–orbit coupling is left out, which can move the gradients at and beside Au. In our tests it moved some heavy elements' by next to nothing, and Bi's in Bi₂Se₃ by over half."], "caution": "Some of these results are doubtful; see the notes after them.", "values": {"sites": {"Ba1": {"Vzz_1e21_V_per_m2": 6.67, "asymmetry": 0.43, "isotope": "137Ba", "quadrupole_coupling_size_MHz": 38.1, "highest_NQR_line_MHz": 19.6}, "Ba2": {"Vzz_1e21_V_per_m2": 3.82, "asymmetry": 0.54, "isotope": "137Ba", "quadrupole_coupling_size_MHz": 21.8, "highest_NQR_line_MHz": 11.4}, "Ba3": {"Vzz_1e21_V_per_m2": 4.73, "asymmetry": 0.56, "isotope": "137Ba", "quadrupole_coupling_size_MHz": 27.0, "highest_NQR_line_MHz": 14.2}, "Mg": {"Vzz_1e21_V_per_m2": 0.33, "asymmetry": 0.27, "isotope": "25Mg", "quadrupole_coupling_size_MHz": 1.6, "highest_NQR_line_MHz": 0.474}, "Au1": {"Vzz_1e21_V_per_m2": 11.2, "asymmetry": 0.78, "Vzz_axis": "at 80° to its shortest bond (to Mg)", "isotope": "197Au", "quadrupole_coupling_size_MHz": 149, "highest_NQR_line_MHz": 81.5}, "Au2": {"Vzz_1e21_V_per_m2": 10.7, "asymmetry": 0.58, "Vzz_axis": "along b", "isotope": "197Au", "quadrupole_coupling_size_MHz": 141, "highest_NQR_line_MHz": 74.4}, "Au3": {"Vzz_1e21_V_per_m2": 18.2, "asymmetry": 0.98, "isotope": "197Au", "quadrupole_coupling_size_MHz": 240, "highest_NQR_line_MHz": 138}}}, "structure": {"cell": {"a": 12.888, "b": 4.584, "c": 16.326, "beta": 110.98}, "sites": [["Ba", "4i", 0.0162, 0, 0.3818], ["Ba", "4i", 0.0968, 0, 0.9215], ["Ba", "4i", 0.2376, 0, 0.2311], ["Mg", "4i", 0.2594, 0, 0.5813], ["Au", "4i", 0.3665, 0, 0.4559], ["Au", "4i", 0.3875, 0, 0.9227], ["Au", "4i", 0.4511, 0, 0.7571]], "relaxed_in": "r²SCAN", "starting_structure": "a calculated one from the Alexandria database"}, "ground_state": {"method": "r²SCAN", "program": "dft", "energy_above_hull_meV_per_atom": 18, "magnetic_order": "none"}, "notes_on_the_results": {"notes": ["By Löwdin's projections in the DFT code, Au1's d orbitals hold 9.76 electrons, and dxy + dx²−y² − (dxz + dyz)/2 − dz² is +0.01, with z along the axis of Vzz; Au2's d orbitals hold 9.72 electrons, and dxy + dx²−y² − (dxz + dyz)/2 − dz² is +0.01, with z along the axis of Vzz; Au3's d orbitals hold 9.73 electrons, and dxy + dx²−y² − (dxz + dyz)/2 − dz² is +0.01, with z along the axis of Vzz. These counts move charge from anions to cations, so they compare only between sites with like neighbours, and to about 0.03 electron. A positive imbalance makes Vzz more positive, but uneven p orbitals, which aren't counted, often outweigh it.", "The gradient at Au1, Au2 and Au3 is less sure than the known error says. Those of linear gold(I) were 11 to 38% too small, and those of square-planar gold(III) up to 1.9 mm/s off, most of all where the measured one is near zero.", "At Ba1, Ba2, Ba3 and Mg, a coarser mesh of k-points may change the gradient by up to a quarter, or by 0.04 × 10²¹ V/m² where it is small.", "Where the asymmetry is near 1, Vzz's sign and axis say little."]}, "run_times": {"this_property": ["r²SCAN single point with electric field gradients (14 atoms, 432 k-points): 83 s on 16 vCPUs (Intel Xeon).", "r²SCAN single point with electric field gradients on a coarser k-mesh as a check (14 atoms, 216 k-points): 57 s on 4 vCPUs (Intel Xeon).", "r²SCAN single point (14 atoms, 216 k-points): 29 s on 16 vCPUs (AMD EPYC).", "Together these used 34 vCPU-minutes."]}}